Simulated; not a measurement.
{"formula": "CrV2O4", "space_group": "I4_1/a", "property": "magnetic ordering temperature, exchange couplings and magnons", "method": {"name": "r²SCAN+U (U = 1 eV on Cr and 1 eV on V) fit to collinear orders' energies, with a classical Monte Carlo", "program": "The DFT code and UppASD 6.0.2", "known_error": "On oxides and fluorides with a U it was mostly too low, and came within a quarter of the measured ordering temperature for 7 of 9 in our first test but only 1 of 11 in a second, where it gave 0.1 to 2 times the measured one, and it was far too high for a ferromagnetic iodide."}, "notes": ["The couplings are from the energies of collinear orders, with the relaxed crystal held. 24 runs were made, in cells of up to 28 atoms. The k-meshes have 64 to 125 points.", "The magnons are from linear spin-wave theory without anisotropy.", "The Curie–Weiss temperature is much rougher than an ordering temperature, and can have the wrong sign where couplings compete.", "A coupling's neighbours are the number of such pairs that an atom of its first site has, on average.", "With a U the couplings and magnons may still be too strong. Classical spins order too low, which can hide that in the temperature.", "The remaining notes are on the crystal's structure and ground state.", "In our tests on oxides, the gap in r²SCAN with a U missed measured ones by 0.5 eV on average, and was about as often too wide as too narrow.", "r²SCAN+U can choose the wrong magnetic order, or give one to a crystal that really has none.", "With a U, an order of the d orbitals can distort a crystal far more than it really does."], "caution": "Some of these results are doubtful; see the notes after them.", "values": {"curie_temperature_K": 134, "mean_field_temperature_K": 197, "curie_weiss_temperature_K": 108, "model_keeps_the_order": true, "magnon_bandwidth_meV": 101, "spin_wave_stiffness_meV_Å2": 54, "exchange_stiffness_pJ_per_m": 2.3, "mean_spins_with_what_they_induce_μB": {"Cr": 4.0, "V": 2.0}, "chief_couplings": [{"pair": "V–V", "distance_Å": 2.91, "neighbours": 4, "J_meV": 10.1}, {"pair": "V–V", "distance_Å": 3.16, "neighbours": 2, "J_meV": 2.5}, {"pair": "V–V", "distance_Å": 4.9, "neighbours": 4, "J_meV": -0.45}, {"pair": "V–V", "distance_Å": 5.83, "neighbours": 2, "J_meV": -2.5}, {"pair": "Cr–V", "distance_Å": 3.22, "neighbours": 4, "J_meV": 2.2}, {"pair": "Cr–V", "distance_Å": 3.65, "neighbours": 4, "J_meV": 6.7}, {"pair": "Cr–V", "distance_Å": 4.94, "neighbours": 4, "J_meV": 1.6}, {"pair": "Cr–Cr", "distance_Å": 3.67, "neighbours": 4, "J_meV": -4.8}]}, "structure": {"origin_choice": 2, "cell": {"a": 6.314, "c": 7.484}, "sites": [["Cr", "4a", 0, 0.25, 0.125], ["V", "8d", 0, 0, 0.5], ["O", "16f", 0.0067, 0.044, 0.7653]], "relaxed_in": "r²SCAN+U (U = 1 eV on Cr and 1 eV on V)", "starting_structure": "a calculated one from the Open Quantum Materials Database"}, "ground_state": {"method": "r²SCAN+U", "program": "dft", "energy_above_hull_meV_per_atom": 94, "magnetic_order": "ferromagnetic"}, "notes_on_the_results": {"notes": ["They are fitted to E = −Σ J e·e over pairs of unit vectors, so a positive J favours parallel spins. There are 16 couplings, out to 5.8 Å, which take in those of longer bonds. Of the couplings, 8 are too small to tell from none, and taken as none. The fit has no separate term for 2 bonds within that reach, the shortest at 5.83 Å, so their couplings are either missing or taken in by others. The fit misses the energies by 0.42 meV per spin, where those energies span 41 meV per spin. With only 7 of the couplings it misses by 1.1, so the others may be standing in for something else, and the results are rough.", "All of one atom's couplings add up to: Cr +22.6, V +59.3 meV.", "In the model this order is stable against every small turn, so no spiral, canting or other order lies lower.", "With the same couplings, quantum spins that all had one S would have mean-field and Curie–Weiss temperatures (S + 1)/S times as large as these classical ones. But the model's moments differ in size, and if the real spins do too, no such factor holds.", "The remaining notes are on the crystal's structure and ground state.", "The crystal's structure is within 0.1 Å of space group I4_1/amd.", "The crystal's relaxation began in space group I4_1/amd with 14 atoms in the primitive cell, and didn't keep that symmetry.", "Another structure of this formula, one built by analogy in space group Imma, lies 62 meV per atom below the crystal.", "The lowest calculated mixture of competing phases rests on the fitted energy of Cr, with which that metal's compounds are usually off by 0.1 eV for each of its atoms, and seldom by over 0.3. Alloys and other metal-rich compounds of Cr are left out in r²SCAN+U, and one of them might lower the mixture."]}, "run_times": {"this_property": ["r²SCAN+U single point, 20 runs (spin-polarised): from 9 s (28 atoms, 64 k-points) to 2.2 min (28 atoms, 75 k-points) on 16 vCPUs, summing to 13 min.", "r²SCAN+U single point, 4 runs (14 atoms, 5×5×5 k-mesh, spin-polarised): 17 to 39 s each on 4 vCPUs, summing to 1.8 min.", "UppASD, classical Heisenberg Monte Carlo temperature scan with the model's ground state and spin waves (6 spins and 52 couplings per cell, supercells of some thousands of spins): 19 s on 16 vCPUs (Intel Xeon).", "Together these used 3.8 vCPU-hours."]}}